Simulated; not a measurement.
{"material": "amorphous C₇₄H₂₆ at 2.023 g/cm³", "family": "covalent amorphous films", "design": {"base": "C", "second": "H", "second_percent": 26, "third": null, "third_percent": 0, "fourth": null, "fourth_percent": 0, "packing": 70}, "nominal_atomic_percent": {"C": 74.0, "H": 26.0}, "method": "One cell of this glass, which learned potentials quenched from the melt and DFT then relaxed. One cell's values scatter about the glass's. Springs hindered gas molecules from forming while it was hot, and where there is Si they also hinder any O from bonding to C or H. The density is an input. So fast a quench leaves far more dangling bonds than a real film has, and the composition may really crystallise or unmix. VASP then calculated the cells in r²SCAN+rVV10 at one k-point, without spin. A cell counts as relaxed if no force is over 0.15 eV/Å. A learned potential proposes how the ions follow a strain or a field, and directions in which it slides are pinned. That can leave one cell's modulus a fifth too high. The moduli are Voigt's averages, an upper bound. Neighbours are counted within 0.4 Å of the sum of their covalent radii but not across four-membered rings, and their means are over the atoms other than hydrogen. The mean bond length averages each kind of bond's median, and leaves out bonds to hydrogen. The formation energy is from the elements' crystals and molecules, whose runs had their own cutoff and k-meshes, with no correction. The electrons' responses are plain r²SCAN's. The spectrum is of independent electrons on a finer mesh, with the empty bands raised by HSE06's shift. The index is at 633 nm, from ε∞ in a finite field, with that spectrum's dispersion. A defect's absorption can pull a cell's index below √ε∞.", "check_against_measurements": {"summary": "Against measurements on deposited films, at their measured densities, this method's mean error, and its root-mean-square error in a change, were: Young's modulus 15% high and 31% (9 cases, and 4 with no value); index 31% high and 76% (10 cases, and 7 with no value); dielectric constant κ 4% low and 23% (13 cases, and 1 with no value). Over amorphous materials of all sorts, they were 1% high and 2% for 50 bond lengths, and 1% high and 13% for 53 coordination numbers. The index did no better than predicting no change. No formation energy or thermal conductivity was compared.", "properties": {"Young's modulus": {"bar": "missed, with an error in a change of 31%, against a bar of 22% and 143% for predicting no change", "least_change_taken_as_resolved": "37%"}, "dielectric constant κ": {"bar": "missed, with an error in a change of 23%, against a bar of 15% and 40% for predicting no change", "least_change_taken_as_resolved": "27%"}, "mean bond length": {"bar": "missed, with an error in a change of 2.7% among films, against a bar of 2% and 22% for predicting no change", "least_change_taken_as_resolved": "4%"}, "mean coordination number": {"bar": "missed, with an error in a change of 13% (15% among films), against a bar of 10% and 69% for predicting no change", "least_change_taken_as_resolved": "17%"}}, "failed": {"refractive index": "an error in a change of 76%, against a bar of 3.5% and 18% for predicting no change"}}, "atoms_in_the_cell": {"C": 91, "H": 32}, "density_g_per_cm3": 2.023, "youngs_modulus_gpa": 168.954, "mean_coordination": 3.143, "mean_bond_length_angstrom": 1.43, "formation_energy_ev_per_atom": 0.281, "pressure_gpa": 6.356, "bulk_modulus_gpa": 117.579, "shear_modulus_gpa": 67.018, "hse06_gap_between_levels_at_gamma_ev": 0.696, "failures": ["It gave no response to a field. Its gap in r²SCAN is under 0.25 eV, which is too narrow for a finite field."], "structure_from_the_learned_potential": {"cubic_cell_side_angstrom": 9.739, "positions_angstrom": {"C": [[0.15, 4.713, 2.214], [6.5, 6.159, 7.844], [5.631, 8.082, 8.896], [2.313, 0.257, 6.04], [1.43, 6.403, 4.236], [4.218, 2.467, 2.683], [6.678, 6.647, 2.088], [6.713, 0.899, 0.429], [4.266, 2.686, 4.173], [5.451, 6.473, 1.268], [8.958, 1.764, 7.24], [9.397, 3.769, 1.366], [1.97, 5.896, 6.533], [7.642, 7.581, 2.072], [7.523, 4.402, 5.144], [7.159, 3.206, 0.401], [8.98, 7.911, 8.279], [8.121, 4.262, 3.859], [4.067, 8.348, 0.914], [2.541, 6.327, 8.81], [2.291, 0.145, 0.65], [4.69, 6.288, 3.797], [5.85, 0.083, 7.083], [9.444, 5.684, 5.84], [5.498, 5.102, 0.551], [6.768, 7.285, 8.555], [9.306, 4.943, 3.51], [3.278, 4.2, 7.806], [8.329, 2.958, 7.852], [6.503, 9.127, 6.112], [4.174, 0.218, 8.831], [6.869, 4.648, 0.043], [9.016, 9.077, 7.565], [8.007, 7.579, 9.368], [3.775, 1.468, 8.321], [3.05, 8.821, 6.127], [2.361, 3.4, 8.573], [3.547, 7.751, 2.072], [5.48, 5.896, 6.853], [4.626, 2.192, 7.412], [1.285, 3.933, 9.285], [2.789, 5.593, 7.663], [7.203, 4.984, 8.333], [5.65, 1.476, 6.872], [4.227, 6.465, 2.349], [6.703, 9.528, 1.139], [2.998, 2.828, 1.974], [7.815, 2.538, 9.018], [5.109, 7.65, 0.369], [2.46, 6.003, 5.176], [8.508, 0.603, 7.939], [1.694, 9.209, 1.761], [0.339, 1.698, 6.394], [1.4, 7.097, 8.929], [0.016, 9.047, 6.256], [0.117, 7.967, 2.901], [9.144, 0.835, 0.402], [5.995, 2.207, 0.755], [4.402, 3.633, 7.173], [3.533, 9.436, 0.236], [2.614, 2.021, 8.826], [0.502, 1.744, 0.266], [5.473, 2.343, 2.175], [5.235, 9.251, 8.265], [0.627, 6.218, 6.835], [1.767, 1.255, 9.686], [8.585, 7.517, 3.118], [1.339, 2.864, 4.56], [0.948, 0.432, 6.163], [8.054, 4.341, 7.513], [0.423, 3.169, 0.288], [6.187, 3.917, 5.396], [0.899, 2.881, 5.815], [3.814, 6.185, 5.012], [3.926, 7.963, 6.327], [8.325, 4.911, 6.172], [9.074, 9.383, 1.058], [1.393, 7.473, 3.366], [6.822, 9.736, 4.804], [7.922, 1.119, 9.26], [0.338, 8.957, 1.91], [0.173, 5.71, 4.508], [6.346, 2.827, 3.22], [4.522, 6.677, 6.228], [5.656, 3.11, 4.396], [0.358, 6.959, 8.012], [8.141, 3.093, 1.643], [2.363, 8.206, 2.564], [7.824, 8.532, 0.931], [5.364, 4.426, 6.47], [7.54, 3.413, 2.928]], "H": [[2.69, 3.805, 2.354], [1.307, 1.953, 3.979], [1.089, 4.98, 9.314], [5.916, 0.412, 4.353], [9.016, 9.142, 5.458], [3.542, 5.649, 2.086], [4.019, 1.758, 4.701], [2.148, 2.172, 2.125], [5.183, 4.384, 1.305], [7.519, 0.84, 4.879], [4.76, 5.06, 9.49], [6.339, 1.944, 6.199], [5.185, 2.384, 0.05], [3.56, 3.43, 4.531], [7.594, 5.226, 0.631], [8.406, 6.665, 0.059], [2.883, 1.175, 5.974], [7.247, 9.017, 4.112], [0.875, 3.794, 6.383], [1.085, 5.206, 1.986], [8.282, 6.999, 4.008], [6.792, 5.888, 2.844], [3.157, 6.167, 9.677], [8.348, 2.013, 1.708], [6.716, 8.081, 6.262], [1.243, 7.702, 0.067], [0.538, 8.12, 6.089], [1.706, 3.76, 4.099], [5.393, 7.096, 4.016], [6.059, 9.4, 1.996], [5.305, 5.383, 3.836], [3.191, 2.936, 0.922]]}}, "structure_relaxed_by_dft": {"cubic_cell_side_angstrom": 9.739, "positions_angstrom": {"C": [[0.177, 4.691, 2.211], [6.538, 6.175, 7.861], [5.623, 8.082, 8.892], [2.314, 0.291, 5.997], [1.452, 6.403, 4.24], [4.209, 2.467, 2.688], [6.668, 6.644, 2.105], [6.679, 0.892, 0.425], [4.267, 2.722, 4.171], [5.444, 6.469, 1.276], [8.928, 1.757, 7.229], [9.403, 3.76, 1.352], [1.974, 5.898, 6.549], [7.64, 7.577, 2.093], [7.546, 4.399, 5.14], [7.148, 3.196, 0.41], [9.008, 7.924, 8.312], [8.149, 4.241, 3.862], [4.067, 8.363, 0.919], [2.545, 6.293, 8.849], [2.28, 0.156, 0.645], [4.697, 6.287, 3.811], [5.852, 0.07, 7.064], [9.453, 5.71, 5.848], [5.484, 5.106, 0.545], [6.775, 7.3, 8.581], [9.35, 4.909, 3.52], [3.276, 4.188, 7.775], [8.32, 2.952, 7.854], [6.561, 9.124, 6.106], [4.163, 0.218, 8.81], [6.866, 4.652, 0.058], [9.023, 9.069, 7.575], [8.01, 7.594, 9.403], [3.759, 1.46, 8.289], [3.074, 8.866, 6.071], [2.346, 3.396, 8.53], [3.554, 7.78, 2.087], [5.494, 5.911, 6.876], [4.613, 2.184, 7.378], [1.28, 3.938, 9.25], [2.79, 5.589, 7.689], [7.244, 5.007, 8.359], [5.614, 1.447, 6.819], [4.23, 6.484, 2.365], [6.695, 9.538, 1.164], [2.979, 2.796, 1.977], [7.787, 2.534, 9.017], [5.101, 7.645, 0.365], [2.476, 5.968, 5.177], [8.479, 0.594, 7.926], [1.698, 9.239, 1.777], [0.314, 1.704, 6.373], [1.402, 7.076, 8.98], [0.025, 9.047, 6.26], [0.118, 7.976, 2.917], [9.133, 0.835, 0.379], [5.976, 2.21, 0.756], [4.403, 3.632, 7.142], [3.532, 9.452, 0.232], [2.591, 2.01, 8.786], [0.486, 1.751, 0.228], [5.464, 2.346, 2.173], [5.223, 9.241, 8.243], [0.64, 6.231, 6.855], [1.751, 1.245, 9.647], [8.591, 7.51, 3.136], [1.333, 2.872, 4.56], [0.942, 0.447, 6.13], [8.065, 4.355, 7.522], [0.412, 3.17, 0.258], [6.212, 3.924, 5.403], [0.88, 2.892, 5.812], [3.823, 6.196, 5.029], [3.932, 7.993, 6.309], [8.335, 4.928, 6.178], [9.07, 9.393, 1.071], [1.401, 7.503, 3.403], [6.849, 9.736, 4.784], [7.891, 1.114, 9.254], [0.33, 8.977, 1.928], [0.195, 5.702, 4.514], [6.348, 2.838, 3.215], [4.546, 6.713, 6.249], [5.663, 3.133, 4.392], [0.369, 6.95, 8.059], [8.146, 3.081, 1.638], [2.372, 8.246, 2.587], [7.815, 8.541, 0.957], [5.374, 4.443, 6.464], [7.559, 3.4, 2.927]], "H": [[2.672, 3.796, 2.305], [1.283, 1.958, 3.976], [1.079, 4.987, 9.287], [5.912, 0.253, 4.265], [9.015, 9.12, 5.463], [3.533, 5.673, 2.097], [4.017, 1.798, 4.711], [2.134, 2.145, 2.186], [5.142, 4.372, 1.275], [7.426, 0.932, 4.858], [4.761, 5.089, 9.468], [6.288, 1.906, 6.124], [5.162, 2.406, 0.052], [3.567, 3.478, 4.526], [7.581, 5.223, 0.669], [8.411, 6.679, 0.103], [2.88, 1.214, 5.956], [7.401, 9.061, 4.134], [0.873, 3.799, 6.394], [1.12, 5.175, 1.974], [8.292, 6.963, 4.013], [6.764, 5.91, 2.892], [3.13, 6.078, 9.73], [8.358, 1.994, 1.689], [6.809, 8.079, 6.248], [1.242, 7.67, 0.128], [0.558, 8.122, 6.105], [1.735, 3.75, 4.09], [5.426, 7.073, 4.035], [6.066, 9.419, 2.036], [5.275, 5.353, 3.844], [3.156, 2.842, 0.915]]}}, "run_times": ["melt and quenches on learned NEPs in LAMMPS, and an anneal on PET-MAD-S 1.6, 6 runs (123 atoms): 7,255 to 11,205 s each on 4 vCPUs (AMD EPYC).", "r²SCAN+rVV10 relaxation in VASP, 5 runs (123 atoms): 301 to 592 s each on 16 vCPUs (AMD EPYC).", "a step, with no result, 4 runs: 43 to 76 s each on 16 vCPUs (AMD EPYC).", "r²SCAN+rVV10 elastic constants in VASP, 5 runs (123 atoms): 765 to 1,457 s each on 16 vCPUs (AMD EPYC).", "HSE06 levels in VASP, 4 runs (123 atoms): 58 to 527 s each on 16 vCPUs (AMD EPYC).", "r²SCAN optical spectrum in VASP, 4 runs (123 atoms): 314 to 488 s each on 16 vCPUs (AMD EPYC)."]}